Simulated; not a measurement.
{"formula": "Y4SiCBi", "space_group": "Cmcm", "property": "optical response and colour of a metal", "method": {"name": "r²SCAN", "program": "dft", "known_error": "In our tests on 21 metals, its reflectance near 633 nm missed the measured one by 4 percentage points in the median, but by 19 to 28 in copper, TiN and AuAl₂, and in an earlier test by 38 in VN."}, "notes": ["The spectrum is that of independent particles, without local fields or spin–orbit coupling. The free electrons' damping isn't calculated, but taken as 0.1 eV. The transitions between bands are smeared by 0.1 eV, and their lifetimes, which would smooth peaks and dips, are left out.", "A reflectance is a flat surface's at normal incidence, and the colour is that of its mirror reflection in daylight. They and ε are means over polarisations. The film is free-standing and has that mean ε, and the sunlight is AM1.5G. The sphere is far smaller than the wavelength, and a value for a range is a mean over photon energy.", "The lowest plasmon is taken as the first energy at which ε₁ rises through zero with an ε₂ under 2, or under 5 if that zero is sharp. The strongest peak of energy loss can lie far higher. Over 8 eV ε₁ often grazes zero, so the plasmon can be many eV wide, and another zero could have counted. Its energy hasn't been tested against measurement."], "values": {"unscreened_plasma_energy_of_free_electrons_eV": 2.43, "least_unscreened_plasma_energy_over_polarisations_eV": 2.37, "polarisation_of_plasmon_and_onset": "none, as they are those of the mean ε", "lowest_plasmon_eV": 14.18, "interband_onset_eV": null, "reflectance_percent": {"450 nm": 39, "550 nm": 41, "633 nm": 39, "650 nm": 39}, "permittivity_at_633_nm": {"ε1": 8.4, "ε2": 12}, "interband_ε2": {"0.5 eV": 28, "0.75 eV": 21, "1 eV": 13, "1.25 eV": 11, "1.5 eV": 9.8, "2 eV": 12, "3 eV": 12, "5 eV": 9.0}, "colour_CIELAB": {"L*": 70, "a*": -2, "b*": 2, "C*": 2}, "sunlight_absorbed_by_an_opaque_piece_percent": 58, "daylight_through_a_10_nm_film_percent": 33, "width_of_hyperbolic_range_eV": 0.0, "absorption_of_a_small_sphere_in_water_um2_per_um3": {"400 to 700 nm": 14, "700 to 1350 nm": 7.7}, "mean_interband_ε2_from_800_to_2500_nm": 16}, "structure": {"cell": {"a": 6.725, "b": 15.51, "c": 6.744}, "sites": [["Y", "4c", 0, 0.0819, 0.25], ["Y", "4c", 0, 0.4056, 0.25], ["Y", "8d", 0.25, 0.25, 0], ["Si", "4c", 0, 0.8852, 0.25], ["C", "4c", 0, 0.2471, 0.25], ["Bi", "4c", 0, 0.6047, 0.25]], "relaxed_in": "r²SCAN", "starting_structure": "a calculated one from the Alexandria database"}, "ground_state": {"method": "r²SCAN", "program": "dft", "energy_above_hull_meV_per_atom": 41, "magnetic_order": "none"}, "notes_on_the_results": {"notes": ["The free electrons' plasma energy is 2.43 eV (2.4 along a, 2.5 along b and 2.5 along c). The mean ε₁ first rises through zero at 0.98 eV, but with an ε₂ of 14 that is too damped to count as a plasmon. The lowest zero that is sharp, or has little loss, is the plasmon at 14.18 eV.", "Up to 8 eV, the mean ε₂ of the transitions between bands has a local peak of 13 at 2.2 eV. It is already over 1 at 0.3 eV, the lowest energy that is looked at, so no onset is given. A clear window, in which it stays under 1 just above the plasmon, is looked for only where the plasmon lies under 5 eV.", "At 633 nm, depending on the polarisation, it reflects 39% along a, 41% along b and 37% along c, a contrast of 4 points.", "The absorption of a small sphere of it in water has no strong, clear peak between 0.5 and 5 eV, but rises to 53 μm² per μm³ by 5 eV. The sphere's plasmon needs ε₁ near −3.5 and a small ε₂.", "From 4.52 eV to 5.90 eV, ε₁ is negative for one polarisation and positive for another, and that is the widest of several such stretches. But to count as hyperbolic it has to be larger in size than ε₂ in both, and no such range is 0.05 eV wide. Within that stretch it comes nearest at 4.80 eV, where ε is −1.1 + 9.2i along a, 2.2 + 7.9i along b and −2.0 + 9.1i along c."]}, "run_times": {"this_property": ["r²SCAN single point with independent-particle optics (14 atoms, 200 k-points, 100-point k-mesh for the optics, 207 bands, k·p interpolation between the k-points): 3.2 min on 4 vCPUs (AMD EPYC)."]}}